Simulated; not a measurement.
{"formula": "Na3Ca3AlP4", "space_group": "P6_3mc", "property": "surface energy and band edges", "of": {"face": "(1 1 -2 0)", "termination": "Na (out of NaCaP), with CaP (out of NaCaP) at 0.78 Å and NaCaAlP2 at 2.71 Å beneath it as cut"}, "method": {"name": "r²SCAN on a slab, with HSE06 for the band edges that are marked so", "program": "dft", "known_error": "In our tests on ten faces, ionisation energies were on average 0.4 eV off in HSE06 and 0.8 in r²SCAN, and up to 1.1 and 1.7 too low (MgO), and seven faces' affinities 0.3 and 0.4 eV off on average, and up to 0.9 and 1.2; the surface energy is untested."}, "notes": ["The band edges are the crystal's own, and leave out the face's states in the gap.", "The cut isn't flat, but goes round some atoms.", "The slab is bare and stoichiometric. A learned potential (PET-OMat) chose its cut and starting positions, from which r²SCAN relaxed it, with its middle held. A reconstruction may have been missed.", "The remaining notes are on the crystal's structure and ground state.", "The gap in r²SCAN is typically 20 to 30% too narrow, by our tests."], "caution": "Some of these results are doubtful; see the notes after them.", "values": {"surface_energy_J_per_m2": 0.63, "ionisation_energy_eV": 2.64, "electron_affinity_eV": 1.09, "ionisation_energy_hse06_eV": 2.85, "electron_affinity_hse06_eV": 0.95, "gap_at_face_eV": 1.32, "empty_surface_states_below_conduction_bottom_eV": 0.23, "tensile_surface_stress_averaged_over_directions_N_per_m": 0.0, "outer_atoms_move_out_from_slab_middle_A": {"Na": -0.14}}, "structure": {"cell": {"a": 9.158, "c": 7.025}, "sites": [["Na", "6c", 0.1357, 0.8643, 0], ["Ca", "6c", 0.474, 0.526, 0.3301], ["Al", "2b", "1/3", "2/3", 0.7096], ["P", "2b", "1/3", "2/3", 0.0546], ["P", "6c", 0.1919, 0.8081, 0.603]], "relaxed_in": "r²SCAN", "starting_structure": "a measured one from the Crystallography Open Database", "slab": {"atoms": 110, "thickness_A": 22.9, "surface_cell": {"a": 7.02, "b": 15.86, "gamma": 90.0}}}, "ground_state": {"method": "r²SCAN", "program": "dft", "energy_above_hull_meV_per_atom": 0, "magnetic_order": "none"}, "notes_on_the_results": {"notes": ["The lowest of the face's empty states lies only 1.32 eV under the vacuum level, and so may reach well outside the face.", "The cut breaks 7.2 Ca–P (3.17 Å) and 7.2 Na–P (2.81 Å) bonds per nm², besides 3.6 Ca–P (3.44 Å) contacts, for the two new faces together."]}, "run_times": {"this_property": ["The learned potential PET-OMat, first guess at the structure, which DFT may not use (22 atoms): 8 s on 4 vCPUs (Intel Xeon).", "The learned potential PET-OMat, screening and relaxations of candidate slabs, 3 runs (at most 128 atoms): from 2.0 min (1 face) to 6.2 min (12 faces) on 16 vCPUs (AMD EPYC), summing to 11 min.", "r²SCAN relaxation in a fixed cell, 6 runs (cell with vacuum): from 29 s (66 atoms, 6 k-points, 4 steps) to 79 s (110 atoms, 6 k-points, 4 steps) on 16 vCPUs (AMD EPYC), summing to 5.3 min.", "r²SCAN single point, 7 runs (cell with vacuum): from 16 s (44 atoms, 9 k-points) to 69 s (132 atoms, 3 k-points) on 16 vCPUs (AMD EPYC), summing to 4.4 min.", "r²SCAN single point, 5 runs: from 21 s (22 atoms, 36 k-points) to 46 s (44 atoms, 4 k-points, cell with vacuum) on 4 vCPUs, summing to 2.8 min.", "r²SCAN single point with band energies, 3 runs (cell with vacuum): from 64 s (66 atoms, 9 k-points, bands at 14 k-points) to 3.3 min (110 atoms, 6 k-points, bands at 14 k-points) on 16 vCPUs (AMD EPYC), summing to 7.7 min.", "r²SCAN single point with band energies, 2 runs (22 atoms, bands at 1 k-point): 18 s (3×3×3 k-mesh) and 21 s (36 k-points) on 4 vCPUs (AMD EPYC).", "HSE06 single point, 4 runs: from 30 s (22 atoms, 36 k-points) to 3.5 min (88 atoms, 2 k-points, cell with vacuum) on 16 vCPUs (AMD EPYC), summing to 6.3 min.", "Together these used 9.4 vCPU-hours.", "These runs were for 3 cuts of its faces together."]}}